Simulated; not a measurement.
{"formula": "KCaLaH6", "space_group": "P-6", "property": "band gap", "method": {"name": "HSE06, without phonons or spin–orbit coupling, but for the values that name the coupling", "program": "dft", "known_error": "In our tests on crystals other than halides to which it gave 4 to 6 eV, HSE06 missed 14 measured band gaps by 0.4 eV on average, nearly always too narrow, and 28 edges of absorption by as much, either way."}, "notes": ["HSE06's band edges were sought on its k-mesh, at points where the ground state's bands lie at or near their edges, and where its own levels pointed to a narrower gap. So a place that symmetry doesn't fix is usually taken from those bands, and is only rough.", "Coordinates of k are in the reciprocal axes of the conventional cell."], "structure": {"cell": {"a": 6.198, "c": 3.762}, "sites": [["K", "1a", 0, 0, 0], ["Ca", "1c", "1/3", "2/3", 0], ["La", "1f", "2/3", "1/3", 0.5], ["H", "3j", 0.4477, 0.0817, 0], ["H", "3k", 0.0849, 0.7046, 0.5]], "relaxed_in": "r²SCAN", "starting_structure": "a calculated one, made by putting other elements into a structure from the Materials Project or the Crystallography Open Database and relaxing it with the learned potential PET-OMat"}, "values": {"band_gap_eV": 4.09, "gap_type": "indirect", "valence_top_at": "K", "conduction_bottom_at": "near k = (0.31, 0.33, 0.29)", "least_direct_gap_eV": 4.35, "least_direct_gap_at": "M", "band_gap_with_spin_orbit_eV": 4.06}, "ground_state": {"method": "r²SCAN", "program": "dft", "energy_above_hull_meV_per_atom": 17, "band_gap_eV": 3.51, "magnetic_order": "none"}, "notes_on_the_results": {"notes": ["The gap with spin–orbit coupling is HSE06's, less the 0.03 eV that the coupling takes from the gap in r²SCAN on this structure."]}, "run_times": {"this_property": ["HSE06 single point with band energies (9 atoms, 45 k-points, bands at 5 k-points): 9 s on 16 vCPUs (Intel Xeon).", "r²SCAN+SOC single point with band energies (9 atoms, 96 k-points, with a search for the band edges over many further k-points): 7 s on 16 vCPUs (Intel Xeon).", "Together these used 4.3 vCPU-minutes.", "Of these, the runs added for a study of the band edges with spin–orbit coupling (methods run: r²SCAN+SOC) used 1.9 vCPU-minutes.", "A calculation may also rest on runs that weren't added for it."]}}